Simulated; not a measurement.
{"formula": "Cu2NiAl", "space_group": "P4/mmm", "property": "orbital make-up of the electronic states", "method": {"name": "r²SCAN, with Löwdin's projections of the states", "program": "our DFT code", "known_error": "In our tests on 61 crystals, our DFT code and VASP agreed within 0.05 eV on a centre and 1 point on a share nine times in ten, but another choice of orbitals often changes a share by 10 to 60% of itself, and typically moves a centre by 0.1 eV, or by 0.3 for an early metal's d and 0.7 for a metal's p."}, "notes": ["Our DFT code projects the states on free atoms' orbitals, made orthogonal by Löwdin's method, and our own script averages over energy, so counts and shares are approximate.", "A shell's centre is the mean energy of the middle 80% of its filled states, over all its element's atoms, and its marks are the means around their 10% and 90% points. Its count includes its share of the bonds, so a formally empty shell has one too.", "Energies are from the Fermi level, and states are counted down to −12 eV, or −17 for Al 3p. A shell may have gaps between its marks, so its centre is a mean and needn't be a level. Weight in a distant band can pull a mark far out, and the centre too.", "Densities of states are of both spins, and are converged to about 5%, except beside narrow peaks and in dips. Those at the Fermi level are averaged over about 0.1 eV, so beside a steep edge they take in its tail.", "The rest of the states lies in shells that aren't named, such as most elements' outer s, or in no orbital, as between the atoms. Most metals' empty p shells aren't projected on, so their neighbours' counts and shares take in part of that weight."], "values": {"filled_shells": {"Cu 3d": {"electrons_per_atom": 9.7, "centre_eV": -3.61, "lower_mark_eV": -4.9, "upper_mark_eV": -2.1}, "Ni 3d": {"electrons_per_atom": 9.0, "centre_eV": -2.02, "lower_mark_eV": -4.0, "upper_mark_eV": -1.1}, "Al 3p": {"electrons_per_atom": 2.6, "centre_eV": -4.45, "lower_mark_eV": -7.8, "upper_mark_eV": -0.9}}, "states_at_the_fermi_level_per_eV_per_atom": 0.5, "mean_states_per_eV_per_atom_in_ranges_from_the_fermi_level": {"−1.5 to 0 eV": 0.63, "−0.3 to 0 eV": 0.42, "0 to 0.3 eV": 0.45, "0 to 1.5 eV": 0.32}, "shares_at_the_fermi_level_percent": {"Ni 3d": 40, "Al 3p": 27, "Cu 3d": 16, "the rest": 17}, "states_at_the_fermi_level_per_eV_per_atom_of_its_element": {"Cu 3d": 0.16, "Ni 3d": 0.8, "Al 3p": 0.54}}, "structure": {"cell": {"a": 3.531, "c": 3.728}, "sites": [["Cu", "2e", 0, 0.5, 0.5], ["Ni", "1a", 0, 0, 0], ["Al", "1c", 0.5, 0.5, 0]], "relaxed_in": "r²SCAN", "starting_structure": "a calculated one from the Alexandria database"}, "ground_state": {"method": "r²SCAN", "program": "our DFT code", "energy_above_hull_meV_per_atom": 52, "magnetic_order": "none"}, "notes_on_the_results": {"notes": ["Within 1.5 eV of the Fermi level the density of states, per eV and atom and averaged over about 0.1 eV, is highest (2.07) at the lower end of that range. Within 1.5 eV of the Fermi level it is lowest (0.22) at the upper end of that range."]}, "run_times": {"this_property": ["Our DFT code, r²SCAN single point with density of states (4 atoms, 10×10×10 k-mesh, 6,498-point k-mesh for the density of states): 20 s on 4 vCPUs (AMD EPYC)."]}}